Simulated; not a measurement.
{"formula": "Bi4Au3O12", "space_group": "Im-3", "property": "relaxed structure and formation energy", "method": {"name": "r²SCAN", "program": "dft", "known_error": "On oxides and halides in our tests, it missed measured formation enthalpies by 0.07 eV per atom and volumes by 1% on average. Its competing phases and elements may have used any of our builds. Put on one zero, their energies agreed within 0.13 meV per atom in nine of ten, but about one magnetic run in fifty ended in another state."}, "notes": ["A learned potential took the relaxation's first steps, and DFT finished it. No distortion of lower symmetry was looked for, except any that an order of spins or orbitals brings, so the crystal may be unstable against one.", "The values with spin–orbit coupling rest on a further run, with no atom moved. All the others leave it out. In our tests on four compounds of Pb, formation energies lay 0.12 eV per atom below measured enthalpies on average without the coupling, and 0.03 below with it.", "The hull is built from a list of measured and predicted phases of these elements, in the same method. Most of those were relaxed by a learned potential and then loosely by DFT, which in a few left the potential's cell as it was.", "In our tests the cohesive energies of 22 transition metals missed by 0.4 eV per atom on average, and a compound carries its elements' errors in proportion.", "Without spin–orbit coupling, which lowers free atoms of Tl, Pb, Bi and Po, the cohesive energy is too high.", "The states at the Fermi level are averaged over about 0.1 eV.", "The formation energy is relative to rhombohedral Bi, fcc Au and O₂ molecules.", "Our list of phases has no other structure of this formula, so none was compared."], "values": {"formation_energy_eV_per_atom": -0.758, "energy_above_hull_meV_per_atom": 23, "cohesive_energy_eV_per_atom": 3.57, "band_gap_eV": 0.0, "states_at_fermi_level_per_eV_per_atom": 0.15, "unenhanced_sommerfeld_coefficient_mJ_per_K2_per_mol_of_atoms": 0.34, "density_g_per_cm3": 9.47, "volume_Å3_per_atom": 14.94, "magnetic_order": "none", "formation_energy_with_spin_orbit_eV_per_atom": -0.669, "band_gap_with_spin_orbit_eV": 0.0, "states_at_fermi_level_with_spin_orbit_per_eV_per_atom": 0.15, "dimensions_of_bonding": 3, "is_polar": false, "nearest_neighbours_Å": {"Au–O": 2.0, "Bi–O": 2.27}, "neighbours": {"Bi": "6 O at 2.27 Å [BiO₆ octahedron, angles 86 to 94°]", "Au": "4 O at 2.00 Å [AuO₄ square]", "O": "1 Au at 2.00 Å and 2 Bi at 2.27 Å"}, "shortest_distances_of_other_pairs_Å": {"Bi–Au": 3.59}, "lowest_mixture_of_other_formulas": [{"formula": "Bi4Au2O9", "space_group": "Pbca", "share_of_atoms": 0.711, "formation_energy_eV_per_atom": -0.959, "structure_is_from": "the Materials Project"}, {"formula": "BiAu3O6", "space_group": "C2/m", "share_of_atoms": 0.21, "formation_energy_eV_per_atom": -0.462, "structure_is_by_analogy": true}, {"formula": "O2", "space_group": "C2/m", "share_of_atoms": 0.079, "formation_energy_eV_per_atom": -0.028, "structure_is_from": "the Materials Project"}], "energy_above_that_mixture_meV_per_atom": 23}, "structure": {"cell": {"a": 8.281}, "sites": [["Bi", "8c", 0.25, 0.25, 0.25], ["Au", "6b", 0, 0.5, 0.5], ["O", "24g", 0, 0.1686, 0.3271]], "relaxed_in": "r²SCAN", "before_relaxation": {"source": "a calculated one from the Alexandria database", "space_group": "Im-3", "cell": {"a": 8.387}, "sites": [["Bi", "8c", 0.25, 0.25, 0.25], ["Au", "6b", 0, 0.5, 0.5], ["O", "24g", 0, 0.1694, 0.327]]}}, "notes_on_the_results": {"notes": ["Through its 6 O, Bi shares corners with 6 Bi (Bi–O–Bi 132°) and 6 Au. Through its 4 O, Au shares corners with 8 Bi.", "The relaxed crystal is itself among the listed phases, one from Alexandria.", "No lower state came from starting with parallel or opposed spins."]}, "run_times": {"relaxation_and_ground_state": ["The learned potential PET-MAD, first guess at the structure, which DFT may not use (19 atoms): 14 s on 4 vCPUs (AMD EPYC).", "r²SCAN single point, 8 runs: from 10 s to 32 s (both of those: 19 atoms, 4×4×4 k-mesh, spin-polarised, light settings) on 4 vCPUs, summing to 2.3 min.", "r²SCAN relaxation (19 atoms, 6×6×6 k-mesh, 4 steps): 85 s on 4 vCPUs (AMD EPYC 7R43).", "r²SCAN single point with band energies (19 atoms, 6×6×6 k-mesh, bands at 59 k-points): 15 s on 4 vCPUs (AMD EPYC 9R45).", "r²SCAN single point with density of states (19 atoms, 4×4×4 k-mesh, 8×8×8 k-mesh for the density of states): 4 s on 16 vCPUs (AMD EPYC).", "r²SCAN+SOC single point with density of states (19 atoms, 4×4×4 k-mesh, 8×8×8 k-mesh for the density of states): 3 s on one H100 GPU.", "Together these used 18 vCPU-minutes and 3 s of an H100."]}}